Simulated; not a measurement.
{"formula": "BaRhPdSi2", "space_group": "I-4m2", "property": "plasma frequency and Fermi velocity", "method": {"name": "r²SCAN", "program": "The DFT code and BoltzTraP2 26.3.1", "known_error": "In our tests on 28 metals, its plasma frequencies missed the measured ones by 13% in the median and were mostly too high, most of all in the magnets Fe and FeSn, at 1.7 and 2.6 times the measured."}, "notes": ["BoltzTraP2 interpolated the bands from 525 irreducible k-points. The sums over the Fermi surface are at 300 K, without spin–orbit coupling. The plasma frequency is Drude's, unscreened. All electrons are taken to have one mean free path λ, which isn't calculated. Correlations that make electrons heavier are left out."], "structure": {"cell": {"a": 4.12, "c": 12.5}, "sites": [["Ba", "2a", 0, 0, 0], ["Rh", "2c", 0, 0.5, 0.25], ["Pd", "2d", 0, 0.5, 0.75], ["Si", "4e", 0, 0, 0.3463]], "relaxed_in": "r²SCAN", "starting_structure": "a calculated one from the Alexandria database"}, "values": {"plasma_frequency_eV": 4.0, "rms_fermi_velocity_1e5_m_per_s": 4.46, "resistivity_times_mean_free_path_1e-16_ohm_m2": 14.8, "lowest_plasma_frequency_eV": 2.92, "highest_plasma_frequency_eV": 4.44, "resistivity_times_mean_free_path_along_best_axis_1e-16_ohm_m2": 11.7, "resistivity_times_mean_free_path_along_worst_axis_1e-16_ohm_m2": 31.9}, "ground_state": {"method": "r²SCAN", "program": "dft", "energy_above_hull_meV_per_atom": 95, "magnetic_order": "none"}, "notes_on_the_results": {"notes": ["The plasma frequency is 4.44 eV in the ab plane and 2.92 along c, with a root mean square of 4.00. On their own k-mesh, these sums have 0.65 states per eV and atom at the Fermi level.", "The resistivity times λ is 11.7 × 10⁻¹⁶ Ω m² in the ab plane and 31.9 along c, with a harmonic mean of 14.8."]}, "run_times": {"this_property": ["r²SCAN single point with band energies, 4 runs (5 atoms, 400 k-points): from 15 s (bands at 180 k-points) to 37 s (bands at 320 k-points) on 4 vCPUs, summing to 1.8 min.", "r²SCAN single point with band energies (5 atoms, 400 k-points, bands at 525 k-points): 15 s on 16 vCPUs (Intel Xeon).", "BoltzTraP2, band interpolation and Boltzmann transport, 3 runs (5 atoms, 6 bands): from 7 s (180 irreducible k-points) to 8 s (525 irreducible k-points) on 4 vCPUs (AMD EPYC), summing to 23 s.", "Together these used 13 vCPU-minutes."]}}